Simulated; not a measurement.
{"formula": "Pr2MoO6", "space_group": "I4_1/acd", "property": "band gap under pressure", "method": {"name": "r²SCAN, from cells of slightly less and more volume with the shape and atoms relaxed, at 0 K", "program": "our DFT code", "known_error": "In our tests of r²SCAN on nine mostly stiff crystals without moments, the gap's dE/d ln V was on average 1.0 eV from the measured one and its dE/dP 7 meV per GPa, though a soft crystal's error per GPa can be many times that; none of those tests used our PAW files with 4f in the core."}, "notes": ["With 4f held in the core, the band edges are those of the other electrons, and the real crystal may have a 4f level between them.", "The remaining notes are on the crystal's structure and ground state.", "Pr is calculated as trivalent, with its 4f electrons held in the core, so their moment and levels are left out. Its PAW file is pslibrary's, regenerated with an added f projector that was set by agreement with VASP.", "Pr's filled 4f level can really lie above the anions' bands, and narrow the gap greatly.", "The gap in r²SCAN is usually too narrow, unless a real 4f level lies inside it."], "values": {"gap_slope_with_pressure_meV_per_GPa": -47.1, "gap_slope_with_log_volume_eV": 5.16, "least_direct_gap_slope_with_log_volume_eV": 4.72, "hydrostatic_bulk_modulus_GPa": 110}, "structure": {"origin_choice": 2, "cell": {"a": 5.75, "c": 31.882}, "sites": [["Pr", "16d", 0, 0.25, 0.0383], ["Mo", "8a", 0, 0.25, 0.375], ["O", "16e", 0.2441, 0, 0.25], ["O", "32g", 0.1674, 0.0799, 0.8394]], "relaxed_in": "r²SCAN", "starting_structure": "a measured one from the Crystallography Open Database"}, "ground_state": {"method": "r²SCAN", "program": "our DFT code", "energy_above_hull_meV_per_atom": 0, "band_gap_eV": 2.94, "magnetic_order_without_4f_moments": "none"}, "notes_on_the_results": {"notes": ["With 2% less and more volume (steps of 0.02 in ln V), and the shape and atoms relaxed, the pressure changes by +2.30 and −2.08 GPa, which is a bulk modulus of 110 GPa. Each 1% of volume changes a by 0.38% and c by 0.24%.", "The r²SCAN gap changes by −103 meV when squeezed and by +104 meV when stretched, so dE/d ln V is 5.16 eV and dE/dP is −47.1 meV per GPa.", "The least direct gap changes by −94 meV when squeezed and by +95 meV when stretched, so its dE/d ln V is 4.72 eV and its dE/dP is −43.1 meV per GPa.", "The remaining notes are on the crystal's structure and ground state.", "The crystal's relaxation began in space group I-4c2 with 36 atoms in the primitive cell, and ended within 0.03 Å of the higher symmetry of space group I4_1/acd."]}, "run_times": {"this_property": ["Our DFT code, r²SCAN relaxation in a fixed cell, 5 runs (36 atoms, 100 k-points): from 16 s (1 step) to 45 s (5 steps) on 16 vCPUs (AMD EPYC), summing to 2.4 min.", "Our DFT code, r²SCAN single point with band energies, 3 runs (36 atoms, 25 k-points, bands at 31 k-points): 15 to 17 s each on 16 vCPUs (AMD EPYC), summing to 48 s.", "Together these used 50 vCPU-minutes."]}}